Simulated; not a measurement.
{"formula": "Ru2WAl", "space_group": "Fm-3m", "property": "orbital make-up of the electronic states", "method": {"name": "r²SCAN, with Löwdin's projections of the states", "program": "our DFT code", "known_error": "In our tests on 61 crystals, our DFT code and VASP agreed within 0.05 eV on a centre and 1 point on a share nine times in ten, but another choice of orbitals often changes a share by 10 to 60% of itself, and typically moves a centre by 0.1 eV, or by 0.3 for an early metal's d and 0.7 for a metal's p."}, "notes": ["Our DFT code projects the states on free atoms' orbitals, made orthogonal by Löwdin's method, and our own script averages over energy, so counts and shares are approximate.", "A shell's centre is the mean energy of the middle 80% of its filled states, over all its element's atoms, and its marks are the means around their 10% and 90% points. Its count includes its share of the bonds, so a formally empty shell has one too.", "Energies are from the Fermi level, and states are counted down to −12 eV, or −17 for W 5d and Al 3p. A shell may have gaps between its marks, so its centre is a mean and needn't be a level. Weight in a distant band can pull a mark far out, and the centre too.", "Densities of states are of both spins, and are converged to about 5%, except beside narrow peaks and in dips. Those at the Fermi level are averaged over about 0.1 eV, so beside a steep edge they take in its tail.", "The rest of the states lies in shells that aren't named, such as most elements' outer s, or in no orbital, as between the atoms. Most metals' empty p shells aren't projected on, so their neighbours' counts and shares take in part of that weight.", "These states are calculated without spin–orbit coupling, which would split W 5d."], "caution": "The crystal's structure or ground state is in some doubt; see the notes after the results.", "values": {"filled_shells": {"Ru 4d": {"electrons_per_atom": 7.4, "centre_eV": -3.86, "lower_mark_eV": -6.2, "upper_mark_eV": -1.8}, "W 5d": {"electrons_per_atom": 4.7, "centre_eV": -4.35, "lower_mark_eV": -6.6, "upper_mark_eV": -1.3}, "Al 3p": {"electrons_per_atom": 2.2, "centre_eV": -4.81, "lower_mark_eV": -7.2, "upper_mark_eV": -2.2}}, "states_at_the_fermi_level_per_eV_per_atom": 0.85, "mean_states_per_eV_per_atom_in_ranges_from_the_fermi_level": {"−1.5 to 0 eV": 0.2, "−0.3 to 0 eV": 0.55, "0 to 0.3 eV": 1.22, "0 to 1.5 eV": 1.25}, "shares_at_the_fermi_level_percent": {"Ru 4d": 51, "W 5d": 42, "Al 3p": 3, "the rest": 4}, "states_at_the_fermi_level_per_eV_per_atom_of_its_element": {"Ru 4d": 0.88, "W 5d": 1.42, "Al 3p": 0.11}}, "structure": {"cell": {"a": 6.092}, "sites": [["Ru", "8c", 0.25, 0.25, 0.25], ["W", "4a", 0, 0, 0], ["Al", "4b", 0.5, 0.5, 0.5]], "relaxed_in": "r²SCAN", "starting_structure": "a calculated one from the Alexandria database"}, "ground_state": {"method": "r²SCAN", "program": "our DFT code", "energy_above_hull_meV_per_atom": 99, "magnetic_order": "ferromagnetic"}, "notes_on_the_results": {"notes": ["Within 1.5 eV of the Fermi level the density of states, per eV and atom and averaged over about 0.1 eV, is highest (1.60) at +0.45 eV. It stays above half of that from −0.03 to +1.43 eV. Within 1.5 eV of the Fermi level it is lowest (0.082) at −0.80 eV.", "The remaining notes are on the crystal's structure and ground state.", "DFT often gives a metal weak moments that the real one lacks, so this one's may not be real."]}, "run_times": {"this_property": ["Our DFT code, r²SCAN single point with density of states (4 atoms, 10×10×10 k-mesh, 19×19×19 k-mesh for the density of states, spin-polarised): 37 s on 4 vCPUs (Intel Xeon)."]}}